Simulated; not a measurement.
{"formula": "Rb2OSeCl4", "space_group": "Cmcm", "property": "electric field gradients and quadrupole couplings", "method": {"name": "r²SCAN+rVV10", "program": "dft", "known_error": "In our tests on 74 crystals, 83 quadrupole couplings of various elements lay typically 10% from the measured ones, and within 25% four times in five, though small ones can be far off."}, "notes": ["The gradients are for atoms at rest. Vzz is the tensor's principal value of largest size. A coupling is the size of eQVzz/h, for the isotope's tabulated quadrupole moment Q (Stone, IAEA, INDC(NDS)-0833, 2021). A site's number counts its element's sites in the structure's order.", "The remaining notes are on the crystal's structure and ground state.", "The gap of a halide in r²SCAN+rVV10 is typically 25 to 35% too narrow, by our tests."], "values": {"sites": {"Rb1": {"Vzz_1e21_V_per_m2": -0.6, "asymmetry": 0.44, "isotope": "87Rb", "quadrupole_coupling_size_MHz": 1.93, "highest_NQR_line_MHz": 0.998}, "Rb2": {"Vzz_1e21_V_per_m2": -1.38, "asymmetry": 0.15, "isotope": "87Rb", "quadrupole_coupling_size_MHz": 4.45, "highest_NQR_line_MHz": 2.23}, "O": {"Vzz_1e21_V_per_m2": 12.7, "asymmetry": 0.01, "isotope": "17O", "quadrupole_coupling_size_MHz": 7.86, "highest_NQR_line_MHz": 2.36}, "Se": {"Vzz_1e21_V_per_m2": -33.6, "asymmetry": 0.03}, "Cl": {"Vzz_1e21_V_per_m2": 15.4, "asymmetry": 0.12, "Vzz_axis": "towards a neighbouring Se", "isotope": "35Cl", "quadrupole_coupling_size_MHz": 30.5, "highest_NQR_line_MHz": 15.3}}}, "structure": {"cell": {"a": 7.279, "b": 15.003, "c": 8.164}, "sites": [["Rb", "4c", 0, 0.033, 0.25], ["Rb", "4c", 0, 0.7314, 0.25], ["O", "4c", 0, 0.2489, 0.25], ["Se", "4c", 0, 0.3558, 0.25], ["Cl", "16h", 0.2442, 0.3774, 0.0369]], "relaxed_in": "r²SCAN+rVV10", "starting_structure": "a calculated one, made by putting other elements into a structure from the Materials Project or the Crystallography Open Database and relaxing it with the learned potential PET-OMat"}, "ground_state": {"method": "r²SCAN+rVV10", "program": "dft", "energy_above_hull_meV_per_atom": 20, "magnetic_order": "none"}, "notes_on_the_results": {"notes": ["Among the atoms of Cl, Vzz lies along 4 different directions.", "By Löwdin's projections, Cl's p orbital along the axis of Vzz holds 1.65 electrons, and the two across it 1.95 each on average. These counts move charge from anions to cations, so they compare only between sites with like neighbours, and to about 0.03 electron. In our tests such counts followed large changes of a gradient, but not always those of about 10%."]}, "run_times": {"this_property": ["r²SCAN+rVV10 single point with electric field gradients (16 atoms, 90 k-points): 19 s on 16 vCPUs (Intel Xeon).", "r²SCAN+rVV10 single point (16 atoms, 90 k-points): 25 s on 16 vCPUs (Intel Xeon).", "Together these used 12 vCPU-minutes."]}}